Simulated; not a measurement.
{"formula": "Ba7Sr5Mo4N16", "space_group": "P2_1", "property": "refractive index and optical absorption", "method": {"name": "r²SCAN by independent particles, moved to HSE06's gap, without excitons, local fields, phonons or spin–orbit coupling", "program": "dft", "known_error": "In our tests on 54 crystals with direct gaps over 1.2 eV, it missed the refractive index measured below the gap by 3% on average, while Abbe numbers were about a quarter too high, and absorption near the edge was often only half the measured."}, "notes": ["The onsets share the error of HSE06's gap. In our tests on 150 semiconductors to which it gave 1 to 4 eV, HSE06 missed the measured gap by 0.3 eV on average, and was up to about 1 eV too narrow in ionic ones.", "The remaining notes are on the crystal's structure and ground state.", "The gap in r²SCAN is typically 20 to 30% too narrow, by our tests."], "values": {"refractive_index_at_long_wavelengths": 2.33, "electronic_permittivity": 5.42, "refractive_index_at_589_nm": 2.46, "refractive_index_at_589_nm_by_polarisation": {"along a": 2.44, "along c": 2.47, "along b": 2.48}, "birefringence_at_long_wavelengths": 0.032, "birefringence_at_589_nm": 0.039, "abbe_number": 12, "onset_of_direct_absorption_at_1_per_μm_eV": 3.16, "onset_above_band_gap_eV": 0.09, "onset_of_direct_absorption_at_10_per_μm_eV": 3.49, "direct_absorption_at_589_nm_per_μm": 0, "efficiency_of_an_ideal_solar_cell_0.5_μm_thick_by_direct_absorption_percent": 3.0}, "structure": {"cell": {"a": 10.016, "b": 10.613, "c": 12.015, "beta": 90.1}, "sites": [["Ba", "2a", 0.0509, 0, 0.379], ["Ba", "2a", 0.054, 0.5018, 0.1168], ["Ba", "2a", 0.1228, 0.8022, 0.6436], ["Ba", "2a", 0.3743, 0.7432, 0.3524], ["Ba", "2a", 0.3774, 0.2446, 0.1466], ["Ba", "2a", 0.4391, 0.0455, 0.8841], ["Ba", "2a", 0.4441, 0.5441, 0.616], ["Sr", "2a", 0.1278, 0.3065, 0.863], ["Sr", "2a", 0.2173, 0.3953, 0.3945], ["Sr", "2a", 0.2169, 0.8973, 0.1049], ["Sr", "2a", 0.2833, 0.1491, 0.6057], ["Sr", "2a", 0.2824, 0.6486, 0.8967], ["Mo", "2a", 0.0428, 0.6764, 0.3813], ["Mo", "2a", 0.0472, 0.1752, 0.1119], ["Mo", "2a", 0.4497, 0.3685, 0.8842], ["Mo", "2a", 0.4531, 0.8681, 0.6157], ["N", "2a", 0.05, 0.5417, 0.827], ["N", "2a", 0.0559, 0.0475, 0.6837], ["N", "2a", 0.0679, 0.779, 0.9693], ["N", "2a", 0.0715, 0.2785, 0.5354], ["N", "2a", 0.1207, 0.7778, 0.2729], ["N", "2a", 0.1252, 0.2736, 0.2225], ["N", "2a", 0.1744, 0.6137, 0.4773], ["N", "2a", 0.1784, 0.1164, 0.0145], ["N", "2a", 0.3218, 0.4317, 0.9823], ["N", "2a", 0.3242, 0.9312, 0.5182], ["N", "2a", 0.3641, 0.2678, 0.7793], ["N", "2a", 0.3716, 0.7655, 0.7216], ["N", "2a", 0.4304, 0.2666, 0.4658], ["N", "2a", 0.4325, 0.7655, 0.0358], ["N", "2a", 0.4482, 0.4959, 0.3165], ["N", "2a", 0.4506, 0.9958, 0.1828]], "relaxed_in": "r²SCAN", "starting_structure": "a calculated one from the Materials Project"}, "ground_state": {"method": "r²SCAN", "program": "dft", "energy_above_hull_meV_per_atom": 0, "magnetic_order": "none"}, "notes_on_the_results": {"notes": ["Every transition is moved up by 0.65 eV, which makes the least direct gap 3.09 eV, as in HSE06. That is also its band gap, to within 0.02 eV.", "The transition across r²SCAN's least direct gap, at Γ, is forbidden or nearly so: its Kane energy 2|p|²/m is under 0.01 eV. The first transition at that point whose mean Kane energy is 1 eV or more lies 0.42 eV higher.", "The polarisations' onsets lie close together: their spread, from where one reaches 1 per μm to where all do, is 0.06 eV.", "Up to 10 eV, the mean ε₂, smoothed by 0.1 eV, has a peak of 6.5 at 6.4 eV.", "Sunlight (AM1.5G) offers 1.5 mA/cm² above the band gap of 3.07 eV, of which a film 500 nm thick on a mirror, with no reflection at its front, absorbs 1.2. With only the radiative loss of a perfect absorber with that gap, a film's efficiency would be 3.0%."]}, "run_times": {"this_property": ["HSE06 single point with band energies (64 atoms, 4 k-points, bands at 6 k-points): 80 s on 32 vCPUs (AMD EPYC).", "r²SCAN single point with independent-particle optics (64 atoms, 3×3×3 k-mesh, 660 bands, k·p interpolation between the k-points): 5.9 min on 16 vCPUs (Intel Xeon).", "r²SCAN single point with independent-particle optics (64 atoms, 3×3×3 k-mesh, 1 k-point for the optics, 261 empty bands): 3.0 min on 16 vCPUs (Intel Xeon).", "Together these used 3.1 vCPU-hours."]}}